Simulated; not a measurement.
{"fragment": "W(CO)4", "formula": "WC4O4", "face": "W(110)", "about": "Part of a network of reactions for the thermal atomic layer deposition of W on itself. The slab was cut from the crystal at rev-vdW-DF2's lattice (a = 3.172 Å), and is 6.7 Å thick, with its lowest 50% of atoms held. In rev-vdW-DF2's tests of this slab with Cl, CO and an adatom, a finer k-mesh than the energies' moved an energy of adsorption by up to 0.04 eV (2.1%), a wider cell (where the site was the same) by 0.010 eV (0.5%), and more held layers by 0.02 eV (0.8%), where the percentages are of those energies' mean size.", "method": "Plane-wave PAW DFT. rev-vdW-DF2 made the structures and vibrations, from starts that learned potentials proposed, and r²SCAN+rVV10, optB88-vdW and RPBE are single points on those structures. optB88-vdW is close kin to rev-vdW-DF2, so their agreement shows little, and RPBE has no dispersion, so it binds large fragments too weakly. A star marks what is adsorbed. Each fragment is alone in its cell on a clean face, where a film that grows is crowded and rough. Energies are electronic, with no zero-point energy unless they say so. The slab is W64, with its lowest 32 atoms held, in a cell of 1.14 nm² by 25 Å, with a dipole correction. Its k-mesh is 3×3 for structures and 3×3 for energies, which are extrapolated from a Gaussian smearing of 0.2 eV. Each energy had a search for lower electronic states. rev-vdW-DF2's also tested for a magnet, and the other methods have spin only where it found one. Free molecules and solids were relaxed in rev-vdW-DF2 too, in cells and meshes of their own, and each method has one cutoff for them and the slab. Atoms count as bonded within 1.22 times the sum of their covalent radii plus 0.1 Å, and hollows of different stacking aren't told apart. Wavenumbers are with the slab held still, so by the reduced mass the stretch of a bond to one of its atoms is too low, by up to about half where that atom is much the lighter.", "search": "The learned potential PET-MAD relaxed 112 starts, which were made by docking it at random sites. It then tried 96 changes to the lowest. Another learned potential relaxed 144 more starts. DFT relaxed 7 of the proposed structures. Its state came from none of those searches' starts, but from a second search or a saddle's descent.", "known_errors": ["Against 9 binding energies of H, O and small molecules on Ru, Rh and Ir, derived from measurements, the mean absolute error was 0.33 eV (29% of the mean size) in rev-vdW-DF2, 0.49 (43%) in r²SCAN+rVV10, 0.33 (29%) in optB88-vdW and 0.29 (25%) in RPBE. In rev-vdW-DF2, all of them were too strong. RPBE's error is mostly that of NH₃ and two alkanes, which it binds too weakly or not at all. In rev-vdW-DF2, 7 differences between them of over 0.2 eV (0.61 on average) were 25% off, and 100% had the right sign. So rev-vdW-DF2 missed our pass mark (0.2 eV and 25%, with differences under 50% off and 85% right in sign). Trends between faces are barely tested. No measured case had a halogen, a precursor or a large ligand, or was on Mo or a compound.", "In all 26 whole reactions that were checked against tabulated enthalpies (of metal halides, carbonyls and RuO₄), all four methods put the way from the gaseous precursor to the film too far uphill, by a mean 1.6 to 1.9 eV a molecule (47% to 57% of the mean size). Their spread doesn't show this error, and how it's shared among the steps is unknown.", "A random 75 early fragments were searched again, about three times as hard and from another seed. In rev-vdW-DF2 that found a state over 0.1 eV lower (3% of a mean formation energy) in 6 of them, by at most 0.8 eV. The larger ones among them had had about 50 to 65 starts on PET-MAD, where later ones have 112."], "first_starts_that_became_something_else_on_PET-MAD": {"W(CO)3* + CO*": 6, "WC(CO)3* + O*": 5, "W(OCCO)(CO)2*": 4, "WC2(CO)2* + 2 O*": 1, "others": 2}, "formation_energy_eV": {"reaction": "W(solid) + 4 CH4(g) + 4 H2O(g) → W(CO)4* + 12 H2(g)", "rev-vdW-DF2": 3.44, "r²SCAN+rVV10": 3.92, "optB88-vdW": 3.3, "RPBE": 5.64, "range": "2.34 eV, 57% of their mean size (0.62 eV without RPBE)", "signs": "agree"}, "in_rev-vdW-DF2": {"bonded": "W to 4 W; C to 2 W; C to 3 W (×2); O to 1 W (×2); C to 1 W", "bonds_to_the_slab_Å": {"W1–W(s)": [2.6, 2.7, 2.91, 3.06], "C2–W(s)": [2.02, 2.43], "C4–W(s)": [2.2, 2.36, 2.41], "O5–W(s)": [2.07], "C6–W(s)": [2.19, 2.26, 2.29], "O7–W(s)": [2.02], "C8–W(s)": [1.99]}, "own_bonds_Å": {"W1–O3": 2.23, "C2–O3": 1.24, "W1–C4": 2.04, "C4–O5": 1.32, "W1–C6": 2.1, "C6–O7": 1.35, "W1–C8": 2.31, "W1–O9": 2.25, "C8–O9": 1.23}, "bader_charge_e": -3.03, "bader_charges_e": {"W1": 1.25, "C2": 0.28, "O3": -1.14, "C4": -0.19, "O5": -1.05, "C6": -0.33, "O7": -1.01, "C8": 0.27, "O9": -1.12}, "work_function_eV": {"clean": 5.02, "with_it": 5.26}, "d_band_centre_of_the_bonded_atoms_when_clean_eV": 0.0, "largest_move_of_a_slab_atom_Å": 0.2, "wavenumbers_cm-1": "72 94 124 136 163 174 186 215 259 293 373 378 381 383 396 398 413 425 434 447 485 515 545 1069 1166 1476 1556", "poses_and_their_eV_above_it_on_the_structures_mesh": [["W to 4 W; C to 2 W; C to 3 W (×2); O to 1 W (×2); C to 1 W", 0.0], ["W to 4 W; C to 3 W (×3); O to 1 W; O to 2 W", 0.43], ["W to 4 W; C to 3 W (×3); O to 1 W (×2)", 0.5], ["W to 4 W; C to 3 W (×3); O to 2 W (×2)", 0.5], ["W to 4 W; C to 3 W (×3); O to 1 W (×3)", 0.77], ["W to 4 W; C to 3 W (×2); O to 1 W; O to 2 W", 0.94], ["W to 4 W; C to 3 W (×2); O to 2 W (×2)", 0.98]], "structure_Å": "W1 0.00 0.00 2.04; C2 -0.02 2.69 1.78; O3 0.05 2.07 2.86; C4 0.04 -2.01 1.67; O5 -0.01 -3.23 2.17; C6 2.01 0.33 1.54; O7 3.03 1.02 2.10; C8 -2.24 0.55 1.97; O9 -1.98 0.11 3.09; W(s) -1.12 -1.29 -0.05; W(s) -2.03 1.28 0.14; W(s) 1.74 -1.30 0.11; W(s) 0.73 1.32 -0.08; W(s) -0.16 3.85 0.14; W(s) -0.14 -3.84 0.20; W(s) 3.50 1.31 0.16"}, "notes_on_the_results": {"doubts": ["It has a ligand that touches its W only by another atom than the usual C, which is 2.70 Å away."]}, "run_times": ["a search for a fragment's poses with the learned potential PET-MAD (73 atoms): 845 s on 16 vCPUs (Intel Xeon).", "relaxations with a learned potential, and not DFT (73 atoms): 36 s on one shared H100.", "rev-vdW-DF2 relaxation of a slab, 8 runs (64 to 73 atoms): 78 to 1,553 s each on 16 vCPUs (AMD EPYC, Intel Xeon).", "rev-vdW-DF2 single point on a slab, with a search for lower electronic states, 3 runs (64 to 73 atoms): 122 to 643 s each on 16 vCPUs (AMD EPYC, Intel Xeon).", "r²SCAN+rVV10 single point on a slab, with a search for lower electronic states, 2 runs (64 to 73 atoms): 151 to 367 s each on 16 vCPUs (AMD EPYC, Intel Xeon).", "optB88-vdW single point on a slab, with a search for lower electronic states, 2 runs (64 to 73 atoms): 42 to 45 s each on 16 vCPUs (AMD EPYC).", "RPBE single point on a slab, with a search for lower electronic states, 2 runs (64 to 73 atoms): 29 to 52 s each on 16 vCPUs (AMD EPYC).", "rev-vdW-DF2 force constants of an adsorbate by finite differences in the DFT code, 2 runs (73 atoms): 2,032 to 3,207 s each on 16 vCPUs (Intel Xeon)."]}